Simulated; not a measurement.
{"material": "amorphous Zr₀.₆Nb₀.₄O₂.₂ on 4H-SiC", "family": "amorphous insulators on GaN and silicon carbide", "design": {"channel": "4H-SiC", "host": "Zr", "guest": "Nb", "share": 0.4, "nitrogen": 0}, "what": "one periodic stack of amorphous Zr₀.₆Nb₀.₄O₂.₂ and 4H-SiC(0001), with two interfaces", "formula": "Nb12Zr18C120H24O78Si120", "method": "Quenched from the melt with the learned potential PET-MAD, and partly relaxed in r²SCAN with the channel's inner planes held. The barriers use this stack's line-up, HSE06 edges for the channel, and dielectric-dependent PBE0 edges for the vibrating glass. The channel is two mirrored halves, whose backs are capped with hydrogen and face each other across a gap.", "check_against_measurements": {"summary": "Barriers for holes were compared with 18 photoemission values from three groups, mostly of simple oxides on GaN. A change of insulator within one group's values was 0.63 eV off, against 1.03 eV for predicting no change, but among the metal oxides alone it was hardly better than predicting no change. Barriers for electrons failed the same check (1.6 eV off, no better than no change), and oxynitrides, the interface's own dipole and the other properties are unchecked.", "properties": {"barrier for holes": {"bar": "missed, with an error in a change of 0.63 eV, where 0.5 was allowed and predicting no change gives 1.03", "least_change_taken_as_resolved": "0.65 eV"}}, "failed": {"barrier for electrons": "an error in a change of 1.63 eV, against a bar of 0.50 and 1.60 for predicting no change"}}, "known_limit": "Against 12 measured cases on GaN and SiC, ten of this method's conduction edges were within about 0.8 eV, as often high as low. MgO's was about 3 eV too low, and that of an oxide of Al and Ti 1.5 eV too high. So a change in the barrier for electrons between insulators was no better than predicting none.", "caveats": ["By our own rule, a cell is partly crystallised if its cations' strongest Bragg peak is over half a perfect crystal's. Glassy ones have 0.15 to 0.4 of it, and some lie between.", "The hybrid's gaps of these glasses can miss those of real films by about 2 eV either way. Silica's is 9.9 eV against a measured 8.9 (Afanas'ev and Stesmans, 2000), and MgO's barriers on GaN are 2.3 eV for holes and 0.1 for electrons, against a measured 1.2 and 2.8 (Supardan and colleagues, 2019)."], "quench_ps": 13.8, "partly_crystallised": false, "strongest_bragg_peak_of_the_cations": 0.249, "barriers_ev": {"electrons": -0.046, "holes": 2.165}, "r2scan_gap_at_one_k_point_ev": 1.9, "largest_force_left_ev_angstrom": 1.255, "structure_from_learned_potential": {"lattice_angstrom": [[9.228, 5.328, 0.0], [-9.228, 5.328, 0.0], [0.0, 0.0, 45.59]], "sites_fractional": [["Si", 0.9952, 0.4997, 0.6017], ["Si", 0.1667, 0.8329, 0.6003], ["Si", 0.9984, 0.9969, 0.599], ["Si", 0.166, 0.3289, 0.6017], ["Si", 0.3273, 0.6617, 0.602], ["Si", 0.3319, 0.1648, 0.6005], ["Si", 0.4992, 0.5007, 0.6019], ["Si", 0.6636, 0.83, 0.5996], ["Si", 0.4975, 0.9976, 0.602], ["Si", 0.667, 0.3339, 0.6012], ["Si", 0.8306, 0.6694, 0.6001], ["Si", 0.8285, 0.1616, 0.603], ["C", 0.1633, 0.6638, 0.5873], ["C", 0.3343, 0.9997, 0.5871], ["C", 0.1654, 0.1647, 0.5864], ["C", 0.3311, 0.4974, 0.5881], ["C", 0.4957, 0.8304, 0.588], ["C", 0.4995, 0.3335, 0.5882], ["C", 0.6629, 0.665, 0.5862], ["C", 0.8312, 0.9983, 0.5873], ["C", 0.6646, 0.1649, 0.5882], ["C", 0.8313, 0.5008, 0.5873], ["C", 0.9999, 0.8322, 0.5866], ["C", 0.9972, 0.3308, 0.5893], ["Si", 0.166, 0.6659, 0.546], ["Si", 0.3339, 0.0001, 0.5459], ["Si", 0.1666, 0.1666, 0.5455], ["Si", 0.333, 0.4996, 0.5464], ["Si", 0.4987, 0.8326, 0.5462], ["Si", 0.5, 0.3336, 0.5463], ["Si", 0.6656, 0.6661, 0.5455], ["Si", 0.833, 0.0001, 0.5458], ["Si", 0.6662, 0.1663, 0.5464], ["Si", 0.8331, 0.5001, 0.5459], ["Si", 0.0001, 0.8331, 0.5455], ["Si", 0.9994, 0.3327, 0.5468], ["C", 0.1667, 0.5, 0.5322], ["C", 0.3333, 0.8333, 0.5322], ["C", 0.1667, 1.0, 0.5322], ["C", 0.3333, 0.3333, 0.5322], ["C", 0.5, 0.6667, 0.5322], ["C", 0.5, 0.1667, 0.5322], ["C", 0.6667, 0.5, 0.5322], ["C", 0.8333, 0.8333, 0.5322], ["C", 0.6667, 1.0, 0.5322], ["C", 0.8333, 0.3333, 0.5322], ["C", 0.0, 0.6667, 0.5322], ["C", 0.0, 0.1667, 0.5322], ["Si", 0.1667, 0.5, 0.4906], ["Si", 0.3333, 0.8333, 0.4906], ["Si", 0.1667, 1.0, 0.4906], ["Si", 0.3333, 0.3333, 0.4906], ["Si", 0.5, 0.6667, 0.4906], ["Si", 0.5, 0.1667, 0.4906], ["Si", 0.6667, 0.5, 0.4906], ["Si", 0.8333, 0.8333, 0.4906], ["Si", 0.6667, 1.0, 0.4906], ["Si", 0.8333, 0.3333, 0.4906], ["Si", 0.0, 0.6667, 0.4906], ["Si", 0.0, 0.1667, 0.4906], ["C", 0.1667, 0.6667, 0.4768], ["C", 0.3333, 0.0, 0.4768], ["C", 0.1667, 0.1667, 0.4768], ["C", 0.3333, 0.5, 0.4768], ["C", 0.5, 0.8333, 0.4768], ["C", 0.5, 0.3333, 0.4768], ["C", 0.6667, 0.6667, 0.4768], ["C", 0.8333, 0.0, 0.4768], ["C", 0.6667, 0.1667, 0.4768], ["C", 0.8333, 0.5, 0.4768], ["C", 0.0, 0.8333, 0.4768], ["C", 0.0, 0.3333, 0.4768], ["Si", 0.1667, 0.6667, 0.4354], ["Si", 0.3333, 0.0, 0.4354], ["Si", 0.1667, 0.1667, 0.4354], ["Si", 0.3333, 0.5, 0.4354], ["Si", 0.5, 0.8333, 0.4354], ["Si", 0.5, 0.3333, 0.4354], ["Si", 0.6667, 0.6667, 0.4354], ["Si", 0.8333, 0.0, 0.4354], ["Si", 0.6667, 0.1667, 0.4354], ["Si", 0.8333, 0.5, 0.4354], ["Si", 0.0, 0.8333, 0.4354], ["Si", 0.0, 0.3333, 0.4354], ["C", 1.0, 0.5, 0.4217], ["C", 0.1667, 0.8333, 0.4217], ["C", 0.0, 0.0, 0.4217], ["C", 0.1667, 0.3333, 0.4217], ["C", 0.3333, 0.6667, 0.4217], ["C", 0.3333, 0.1667, 0.4217], ["C", 0.5, 0.5, 0.4217], ["C", 0.6667, 0.8333, 0.4217], ["C", 0.5, 1.0, 0.4217], ["C", 0.6667, 0.3333, 0.4217], ["C", 0.8333, 0.6667, 0.4217], ["C", 0.8333, 0.1667, 0.4217], ["Si", 1.0, 0.5, 0.3802], ["Si", 0.1667, 0.8333, 0.3802], ["Si", 0.0, 0.0, 0.3802], ["Si", 0.1667, 0.3333, 0.3802], ["Si", 0.3333, 0.6667, 0.3802], ["Si", 0.3333, 0.1667, 0.3802], ["Si", 0.5, 0.5, 0.3802], ["Si", 0.6667, 0.8333, 0.3802], ["Si", 0.5, 1.0, 0.3802], ["Si", 0.6667, 0.3333, 0.3802], ["Si", 0.8333, 0.6667, 0.3802], ["Si", 0.8333, 0.1667, 0.3802], ["C", 0.1667, 0.6667, 0.3664], ["C", 0.3333, 0.0, 0.3664], ["C", 0.1667, 0.1667, 0.3664], ["C", 0.3333, 0.5, 0.3664], ["C", 0.5, 0.8333, 0.3664], ["C", 0.5, 0.3333, 0.3664], ["C", 0.6667, 0.6667, 0.3664], ["C", 0.8333, 0.0, 0.3664], ["C", 0.6667, 0.1667, 0.3664], ["C", 0.8333, 0.5, 0.3664], ["C", 0.0, 0.8333, 0.3664], ["C", 0.0, 0.3333, 0.3664], ["H", 0.1667, 0.6667, 0.3429], ["H", 0.3333, 0.0, 0.3429], ["H", 0.1667, 0.1667, 0.3429], ["H", 0.3333, 0.5, 0.3429], ["H", 0.5, 0.8333, 0.3429], ["H", 0.5, 0.3333, 0.3429], ["H", 0.6667, 0.6667, 0.3429], ["H", 0.8333, 0.0, 0.3429], ["H", 0.6667, 0.1667, 0.3429], ["H", 0.8333, 0.5, 0.3429], ["H", 0.0, 0.8333, 0.3429], ["H", 0.0, 0.3333, 0.3429], ["Si", 0.9987, 0.5011, 0.9994], ["Si", 0.1679, 0.8362, 0.0004], ["Si", 0.0017, 0.0025, 0.0006], ["Si", 0.1684, 0.3347, 0.9997], ["Si", 0.3379, 0.6741, 0.999], ["Si", 0.3333, 0.1689, 0.9995], ["Si", 0.5012, 0.5035, 0.9991], ["Si", 0.6685, 0.84, 0.9986], ["Si", 0.5031, 0.0046, 0.9998], ["Si", 0.6696, 0.3398, 0.0011], ["Si", 0.8384, 0.6697, 0.9992], ["Si", 0.8365, 0.1686, 0.9995], ["C", 0.1678, 0.6686, 0.013], ["C", 0.3354, 0.003, 0.0135], ["C", 0.1678, 0.1681, 0.014], ["C", 0.3352, 0.504, 0.0128], ["C", 0.5033, 0.8386, 0.0139], ["C", 0.4998, 0.3363, 0.0135], ["C", 0.6691, 0.6706, 0.0119], ["C", 0.8352, 0.002, 0.0139], ["C", 0.6696, 0.1709, 0.0134], ["C", 0.835, 0.5041, 0.0145], ["C", 0.0014, 0.836, 0.0141], ["C", 0.002, 0.3357, 0.0133], ["Si", 0.1669, 0.6669, 0.0547], ["Si", 0.3337, 0.0004, 0.055], ["Si", 0.1668, 0.1667, 0.0552], ["Si", 0.3337, 0.5008, 0.0547], ["Si", 0.5007, 0.8343, 0.055], ["Si", 0.4997, 0.334, 0.0551], ["Si", 0.667, 0.6674, 0.0544], ["Si", 0.8335, 0.0002, 0.0551], ["Si", 0.6673, 0.1672, 0.055], ["Si", 0.8337, 0.5009, 0.0554], ["Si", 1.0, 0.8336, 0.0553], ["Si", 0.0003, 0.3336, 0.0548], ["C", 0.1667, 0.5, 0.0689], ["C", 0.3333, 0.8333, 0.0689], ["C", 0.1667, 1.0, 0.0689], ["C", 0.3333, 0.3333, 0.0689], ["C", 0.5, 0.6667, 0.0689], ["C", 0.5, 0.1667, 0.0689], ["C", 0.6667, 0.5, 0.0689], ["C", 0.8333, 0.8333, 0.0689], ["C", 0.6667, 1.0, 0.0689], ["C", 0.8333, 0.3333, 0.0689], ["C", 0.0, 0.6667, 0.0689], ["C", 0.0, 0.1667, 0.0689], ["Si", 0.1667, 0.5, 0.1105], ["Si", 0.3333, 0.8333, 0.1105], ["Si", 0.1667, 1.0, 0.1105], ["Si", 0.3333, 0.3333, 0.1105], ["Si", 0.5, 0.6667, 0.1105], ["Si", 0.5, 0.1667, 0.1105], ["Si", 0.6667, 0.5, 0.1105], ["Si", 0.8333, 0.8333, 0.1105], ["Si", 0.6667, 1.0, 0.1105], ["Si", 0.8333, 0.3333, 0.1105], ["Si", 0.0, 0.6667, 0.1105], ["Si", 0.0, 0.1667, 0.1105], ["C", 0.1667, 0.6667, 0.1243], ["C", 0.3333, 0.0, 0.1243], ["C", 0.1667, 0.1667, 0.1243], ["C", 0.3333, 0.5, 0.1243], ["C", 0.5, 0.8333, 0.1243], ["C", 0.5, 0.3333, 0.1243], ["C", 0.6667, 0.6667, 0.1243], ["C", 0.8333, 0.0, 0.1243], ["C", 0.6667, 0.1667, 0.1243], ["C", 0.8333, 0.5, 0.1243], ["C", 0.0, 0.8333, 0.1243], ["C", 0.0, 0.3333, 0.1243], ["Si", 0.1667, 0.6667, 0.1657], ["Si", 0.3333, 0.0, 0.1657], ["Si", 0.1667, 0.1667, 0.1657], ["Si", 0.3333, 0.5, 0.1657], ["Si", 0.5, 0.8333, 0.1657], ["Si", 0.5, 0.3333, 0.1657], ["Si", 0.6667, 0.6667, 0.1657], ["Si", 0.8333, 0.0, 0.1657], ["Si", 0.6667, 0.1667, 0.1657], ["Si", 0.8333, 0.5, 0.1657], ["Si", 0.0, 0.8333, 0.1657], ["Si", 0.0, 0.3333, 0.1657], ["C", 1.0, 0.5, 0.1794], ["C", 0.1667, 0.8333, 0.1794], ["C", 0.0, 0.0, 0.1794], ["C", 0.1667, 0.3333, 0.1794], ["C", 0.3333, 0.6667, 0.1794], ["C", 0.3333, 0.1667, 0.1794], ["C", 0.5, 0.5, 0.1794], ["C", 0.6667, 0.8333, 0.1794], ["C", 0.5, 1.0, 0.1794], ["C", 0.6667, 0.3333, 0.1794], ["C", 0.8333, 0.6667, 0.1794], ["C", 0.8333, 0.1667, 0.1794], ["Si", 1.0, 0.5, 0.2209], ["Si", 0.1667, 0.8333, 0.2209], ["Si", 0.0, 0.0, 0.2209], ["Si", 0.1667, 0.3333, 0.2209], ["Si", 0.3333, 0.6667, 0.2209], ["Si", 0.3333, 0.1667, 0.2209], ["Si", 0.5, 0.5, 0.2209], ["Si", 0.6667, 0.8333, 0.2209], ["Si", 0.5, 1.0, 0.2209], ["Si", 0.6667, 0.3333, 0.2209], ["Si", 0.8333, 0.6667, 0.2209], ["Si", 0.8333, 0.1667, 0.2209], ["C", 0.1667, 0.6667, 0.2347], ["C", 0.3333, 0.0, 0.2347], ["C", 0.1667, 0.1667, 0.2347], ["C", 0.3333, 0.5, 0.2347], ["C", 0.5, 0.8333, 0.2347], ["C", 0.5, 0.3333, 0.2347], ["C", 0.6667, 0.6667, 0.2347], ["C", 0.8333, 0.0, 0.2347], ["C", 0.6667, 0.1667, 0.2347], ["C", 0.8333, 0.5, 0.2347], ["C", 0.0, 0.8333, 0.2347], ["C", 0.0, 0.3333, 0.2347], ["H", 0.1667, 0.6667, 0.2582], ["H", 0.3333, 0.0, 0.2582], ["H", 0.1667, 0.1667, 0.2582], ["H", 0.3333, 0.5, 0.2582], ["H", 0.5, 0.8333, 0.2582], ["H", 0.5, 0.3333, 0.2582], ["H", 0.6667, 0.6667, 0.2582], ["H", 0.8333, 0.0, 0.2582], ["H", 0.6667, 0.1667, 0.2582], ["H", 0.8333, 0.5, 0.2582], ["H", 0.0, 0.8333, 0.2582], ["H", 0.0, 0.3333, 0.2582], ["O", 0.4659, 0.9422, 0.7698], ["O", 0.9682, 0.6949, 0.9103], ["O", 0.931, 0.9159, 0.8607], ["Nb", 0.9673, 0.9451, 0.7571], ["Zr", 0.1492, 0.563, 0.6683], ["Zr", 0.6639, 0.978, 0.6664], ["O", 0.3859, 0.4165, 0.825], ["O", 0.6631, 0.9013, 0.747], ["Nb", 0.0134, 0.36, 0.7918], ["Nb", 0.8285, 0.0198, 0.9339], ["Zr", 0.3091, 0.466, 0.7313], ["O", 0.4761, 0.2226, 0.7835], ["O", 0.6727, 0.9874, 0.9128], ["O", 0.9141, 0.42, 0.8192], ["O", 0.5112, 0.5166, 0.638], ["O", 0.1627, 0.0089, 0.9139], ["O", 0.6699, 0.8591, 0.9628], ["O", 0.9858, 0.5014, 0.638], ["O", 0.9049, 0.6445, 0.854], ["Zr", 0.055, 0.062, 0.831], ["Zr", 0.5177, 0.1892, 0.9347], ["O", 0.2348, 0.1609, 0.8564], ["O", 0.2298, 0.82, 0.7983], ["Nb", 0.8341, 0.7306, 0.8785], ["Nb", 0.1781, 0.5351, 0.8956], ["Nb", 0.7713, 0.4051, 0.6745], ["O", 0.6621, 0.8279, 0.636], ["O", 0.3558, 0.6976, 0.964], ["O", 0.0346, 0.1584, 0.6886], ["O", 0.8381, 0.1549, 0.9639], ["O", 0.5126, 0.6886, 0.913], ["O", 0.9596, 0.1061, 0.7461], ["Zr", 0.2988, 0.0231, 0.8768], ["Zr", 0.2002, 0.2202, 0.9308], ["Nb", 0.5045, 0.5185, 0.9214], ["O", 0.8061, 0.1373, 0.6387], ["O", 0.6338, 0.4355, 0.8171], ["O", 0.4869, 0.9351, 0.6934], ["Zr", 0.308, 0.9334, 0.6695], ["Nb", 0.4125, 0.2514, 0.8226], ["O", 0.5042, 0.0134, 0.9635], ["O", 0.8584, 0.6736, 0.9632], ["O", 0.4172, 0.2951, 0.9141], ["O", 0.1781, 0.84, 0.6357], ["O", 0.5266, 0.536, 0.7149], ["O", 0.6887, 0.5583, 0.9098], ["O", 0.1625, 0.5675, 0.8561], ["O", 0.858, 0.8568, 0.9175], ["O", 0.0206, 0.2176, 0.814], ["Zr", 0.3647, 0.739, 0.7872], ["O", 0.9793, 0.4934, 0.9644], ["O", 0.9998, 0.1524, 0.9143], ["O", 0.4043, 0.6625, 0.7488], ["O", 0.6202, 0.6417, 0.7762], ["O", 0.9384, 0.4125, 0.6924], ["O", 0.6584, 0.6687, 0.8593], ["Zr", 0.5805, 0.026, 0.7309], ["O", 0.486, 0.7343, 0.8176], ["O", 0.937, 0.9223, 0.7969], ["O", 0.1407, 0.9577, 0.7479], ["O", 0.1569, 0.8431, 0.9644], ["O", 0.8365, 0.7803, 0.7351], ["O", 0.1696, 0.5537, 0.7976], ["O", 0.2749, 0.7205, 0.909], ["Nb", 0.0217, 0.8464, 0.937], ["O", 0.4695, 0.1567, 0.8484], ["O", 0.3077, 0.648, 0.6378], ["O", 0.1742, 0.3227, 0.9644], ["Zr", 0.9737, 0.2606, 0.7162], ["O", 0.6668, 0.8104, 0.6908], ["O", 0.0044, 0.9988, 0.6357], ["O", 0.8419, 0.3106, 0.7694], ["O", 0.4958, 0.989, 0.6388], ["O", 0.2189, 0.0468, 0.6853], ["Zr", 0.4661, 0.8433, 0.9316], ["O", 0.7771, 0.5708, 0.685], ["O", 0.2295, 0.0955, 0.804], ["O", 0.1927, 0.4373, 0.6957], ["O", 0.0014, 0.9992, 0.9638], ["O", 0.6805, 0.3419, 0.6372], ["O", 0.6142, 0.2867, 0.6975], ["O", 0.6955, 0.3018, 0.913], ["Zr", 0.567, 0.6026, 0.8204], ["O", 0.9256, 0.6361, 0.7929], ["O", 0.1698, 0.3103, 0.6377], ["O", 0.3246, 0.2989, 0.7429], ["Nb", 0.6376, 0.7206, 0.739], ["O", 0.4367, 0.1006, 0.7336], ["O", 0.9931, 0.4512, 0.9079], ["Zr", 0.5158, 0.3183, 0.7352], ["Nb", 0.1459, 0.1362, 0.6599], ["O", 0.2779, 0.4267, 0.9079], ["O", 0.1858, 0.852, 0.8544], ["Zr", 0.8428, 0.4811, 0.9322], ["O", 0.6698, 0.349, 0.9652], ["O", 0.5015, 0.5052, 0.9624], ["O", 0.8222, 0.687, 0.635], ["O", 0.7604, 0.121, 0.7037], ["O", 0.3203, 0.1564, 0.6363], ["O", 0.703, 0.4476, 0.7536], ["O", 0.1077, 0.3853, 0.7514], ["Nb", 0.7817, 0.4511, 0.791], ["Zr", 0.0788, 0.6649, 0.8294], ["O", 0.4271, 0.0086, 0.9088], ["Zr", 0.6685, 0.66, 0.6636], ["Zr", 0.314, 0.011, 0.7733], ["O", 0.1987, 0.7404, 0.6886], ["O", 0.3343, 0.1721, 0.9635]]}, "structure_after_r2scan": {"lattice_angstrom": [[9.228, 5.328, 0.0], [-9.228, 5.328, 0.0], [0.0, 0.0, 45.59]], "sites_fractional": [["Si", 0.9953, 0.4976, 0.6014], ["Si", 0.1668, 0.832, 0.6006], ["Si", 0.9994, 0.9967, 0.5997], ["Si", 0.165, 0.329, 0.6026], ["Si", 0.3295, 0.6615, 0.6013], ["Si", 0.3334, 0.1683, 0.6005], ["Si", 0.4998, 0.5005, 0.6022], ["Si", 0.6649, 0.8295, 0.6005], ["Si", 0.4971, 0.9953, 0.6024], ["Si", 0.6663, 0.3318, 0.6004], ["Si", 0.831, 0.6666, 0.6014], ["Si", 0.8282, 0.1611, 0.603], ["C", 0.1637, 0.6632, 0.5875], ["C", 0.3341, 0.0002, 0.5878], ["C", 0.165, 0.165, 0.5869], ["C", 0.3314, 0.496, 0.5881], ["C", 0.4975, 0.83, 0.588], ["C", 0.5007, 0.3344, 0.5878], ["C", 0.6649, 0.6649, 0.587], ["C", 0.832, 0.9979, 0.5878], ["C", 0.6639, 0.163, 0.5882], ["C", 0.832, 0.4998, 0.5875], ["C", 0.9991, 0.8306, 0.5873], ["C", 0.9969, 0.3299, 0.5892], ["Si", 0.1659, 0.6657, 0.546], ["Si", 0.334, 0.0003, 0.5461], ["Si", 0.1664, 0.1667, 0.5458], ["Si", 0.333, 0.499, 0.5464], ["Si", 0.4993, 0.8326, 0.5462], ["Si", 0.5002, 0.3339, 0.5461], ["Si", 0.6661, 0.6661, 0.5459], ["Si", 0.8331, 0.9999, 0.5461], ["Si", 0.666, 0.1656, 0.5463], ["Si", 0.8333, 0.5003, 0.546], ["Si", 0.9997, 0.8326, 0.5458], ["Si", 0.9994, 0.3324, 0.5467], ["C", 0.1667, 0.5, 0.5322], ["C", 0.3333, 0.8333, 0.5322], ["C", 0.1667, 1.0, 0.5322], ["C", 0.3333, 0.3333, 0.5322], ["C", 0.5, 0.6667, 0.5322], ["C", 0.5, 0.1667, 0.5322], ["C", 0.6667, 0.5, 0.5322], ["C", 0.8333, 0.8333, 0.5322], ["C", 0.6667, 1.0, 0.5322], ["C", 0.8333, 0.3333, 0.5322], ["C", 0.0, 0.6667, 0.5322], ["C", 0.0, 0.1667, 0.5322], ["Si", 0.1667, 0.5, 0.4906], ["Si", 0.3333, 0.8333, 0.4906], ["Si", 0.1667, 1.0, 0.4906], ["Si", 0.3333, 0.3333, 0.4906], ["Si", 0.5, 0.6667, 0.4906], ["Si", 0.5, 0.1667, 0.4906], ["Si", 0.6667, 0.5, 0.4906], ["Si", 0.8333, 0.8333, 0.4906], ["Si", 0.6667, 1.0, 0.4906], ["Si", 0.8333, 0.3333, 0.4906], ["Si", 0.0, 0.6667, 0.4906], ["Si", 0.0, 0.1667, 0.4906], ["C", 0.1667, 0.6667, 0.4768], ["C", 0.3333, 0.0, 0.4768], ["C", 0.1667, 0.1667, 0.4768], ["C", 0.3333, 0.5, 0.4768], ["C", 0.5, 0.8333, 0.4768], ["C", 0.5, 0.3333, 0.4768], ["C", 0.6667, 0.6667, 0.4768], ["C", 0.8333, 0.0, 0.4768], ["C", 0.6667, 0.1667, 0.4768], ["C", 0.8333, 0.5, 0.4768], ["C", 0.0, 0.8333, 0.4768], ["C", 0.0, 0.3333, 0.4768], ["Si", 0.1667, 0.6667, 0.4354], ["Si", 0.3333, 0.0, 0.4354], ["Si", 0.1667, 0.1667, 0.4354], ["Si", 0.3333, 0.5, 0.4354], ["Si", 0.5, 0.8333, 0.4354], ["Si", 0.5, 0.3333, 0.4354], ["Si", 0.6667, 0.6667, 0.4354], ["Si", 0.8333, 0.0, 0.4354], ["Si", 0.6667, 0.1667, 0.4354], ["Si", 0.8333, 0.5, 0.4354], ["Si", 0.0, 0.8333, 0.4354], ["Si", 0.0, 0.3333, 0.4354], ["C", 1.0, 0.5, 0.4217], ["C", 0.1667, 0.8333, 0.4217], ["C", 0.0, 0.0, 0.4217], ["C", 0.1667, 0.3333, 0.4217], ["C", 0.3333, 0.6667, 0.4217], ["C", 0.3333, 0.1667, 0.4217], ["C", 0.5, 0.5, 0.4217], ["C", 0.6667, 0.8333, 0.4217], ["C", 0.5, 1.0, 0.4217], ["C", 0.6667, 0.3333, 0.4217], ["C", 0.8333, 0.6667, 0.4217], ["C", 0.8333, 0.1667, 0.4217], ["Si", 1.0, 0.5, 0.3802], ["Si", 0.1667, 0.8333, 0.3802], ["Si", 0.0, 0.0, 0.3802], ["Si", 0.1667, 0.3333, 0.3802], ["Si", 0.3333, 0.6667, 0.3802], ["Si", 0.3333, 0.1667, 0.3802], ["Si", 0.5, 0.5, 0.3802], ["Si", 0.6667, 0.8333, 0.3802], ["Si", 0.5, 1.0, 0.3802], ["Si", 0.6667, 0.3333, 0.3802], ["Si", 0.8333, 0.6667, 0.3802], ["Si", 0.8333, 0.1667, 0.3802], ["C", 0.1667, 0.6667, 0.3664], ["C", 0.3333, 0.0, 0.3664], ["C", 0.1667, 0.1667, 0.3664], ["C", 0.3333, 0.5, 0.3664], ["C", 0.5, 0.8333, 0.3664], ["C", 0.5, 0.3333, 0.3664], ["C", 0.6667, 0.6667, 0.3664], ["C", 0.8333, 0.0, 0.3664], ["C", 0.6667, 0.1667, 0.3664], ["C", 0.8333, 0.5, 0.3664], ["C", 0.0, 0.8333, 0.3664], ["C", 0.0, 0.3333, 0.3664], ["H", 0.1667, 0.6667, 0.3429], ["H", 0.3333, 0.0, 0.3429], ["H", 0.1667, 0.1667, 0.3429], ["H", 0.3333, 0.5, 0.3429], ["H", 0.5, 0.8333, 0.3429], ["H", 0.5, 0.3333, 0.3429], ["H", 0.6667, 0.6667, 0.3429], ["H", 0.8333, 0.0, 0.3429], ["H", 0.6667, 0.1667, 0.3429], ["H", 0.8333, 0.5, 0.3429], ["H", 0.0, 0.8333, 0.3429], ["H", 0.0, 0.3333, 0.3429], ["Si", 0.9977, 0.5011, 0.9995], ["Si", 0.1669, 0.8365, 0.0006], ["Si", 0.0002, 0.0031, 0.001], ["Si", 0.1677, 0.3359, 0.0001], ["Si", 0.3365, 0.6747, 0.9992], ["Si", 0.3326, 0.1695, 0.9999], ["Si", 0.5006, 0.504, 0.9991], ["Si", 0.6677, 0.8403, 0.999], ["Si", 0.5022, 0.0054, 0.0002], ["Si", 0.669, 0.3402, 0.0015], ["Si", 0.8368, 0.6698, 0.9997], ["Si", 0.8354, 0.1692, 0.0001], ["C", 0.1666, 0.6687, 0.0129], ["C", 0.3343, 0.0032, 0.0136], ["C", 0.167, 0.1688, 0.014], ["C", 0.3349, 0.505, 0.0127], ["C", 0.5024, 0.8389, 0.0139], ["C", 0.4994, 0.337, 0.0136], ["C", 0.6682, 0.6709, 0.012], ["C", 0.8343, 0.0025, 0.0141], ["C", 0.669, 0.1715, 0.0136], ["C", 0.8345, 0.5045, 0.0146], ["C", 0.0005, 0.8365, 0.0142], ["C", 0.0013, 0.3362, 0.0134], ["Si", 0.1666, 0.6668, 0.0548], ["Si", 0.3334, 0.0003, 0.0551], ["Si", 0.1666, 0.1667, 0.0553], ["Si", 0.3337, 0.501, 0.0547], ["Si", 0.5005, 0.8344, 0.0551], ["Si", 0.4995, 0.3341, 0.0551], ["Si", 0.6668, 0.6673, 0.0545], ["Si", 0.8333, 0.0002, 0.0553], ["Si", 0.6672, 0.1672, 0.0551], ["Si", 0.8336, 0.501, 0.0554], ["Si", 0.9998, 0.8336, 0.0554], ["Si", 0.0001, 0.3337, 0.0549], ["C", 0.1667, 0.5, 0.0689], ["C", 0.3333, 0.8333, 0.0689], ["C", 0.1667, 1.0, 0.0689], ["C", 0.3333, 0.3333, 0.0689], ["C", 0.5, 0.6667, 0.0689], ["C", 0.5, 0.1667, 0.0689], ["C", 0.6667, 0.5, 0.0689], ["C", 0.8333, 0.8333, 0.0689], ["C", 0.6667, 1.0, 0.0689], ["C", 0.8333, 0.3333, 0.0689], ["C", 0.0, 0.6667, 0.0689], ["C", 0.0, 0.1667, 0.0689], ["Si", 0.1667, 0.5, 0.1105], ["Si", 0.3333, 0.8333, 0.1105], ["Si", 0.1667, 1.0, 0.1105], ["Si", 0.3333, 0.3333, 0.1105], ["Si", 0.5, 0.6667, 0.1105], ["Si", 0.5, 0.1667, 0.1105], ["Si", 0.6667, 0.5, 0.1105], ["Si", 0.8333, 0.8333, 0.1105], ["Si", 0.6667, 1.0, 0.1105], ["Si", 0.8333, 0.3333, 0.1105], ["Si", 0.0, 0.6667, 0.1105], ["Si", 0.0, 0.1667, 0.1105], ["C", 0.1667, 0.6667, 0.1243], ["C", 0.3333, 0.0, 0.1243], ["C", 0.1667, 0.1667, 0.1243], ["C", 0.3333, 0.5, 0.1243], ["C", 0.5, 0.8333, 0.1243], ["C", 0.5, 0.3333, 0.1243], ["C", 0.6667, 0.6667, 0.1243], ["C", 0.8333, 0.0, 0.1243], ["C", 0.6667, 0.1667, 0.1243], ["C", 0.8333, 0.5, 0.1243], ["C", 0.0, 0.8333, 0.1243], ["C", 0.0, 0.3333, 0.1243], ["Si", 0.1667, 0.6667, 0.1657], ["Si", 0.3333, 0.0, 0.1657], ["Si", 0.1667, 0.1667, 0.1657], ["Si", 0.3333, 0.5, 0.1657], ["Si", 0.5, 0.8333, 0.1657], ["Si", 0.5, 0.3333, 0.1657], ["Si", 0.6667, 0.6667, 0.1657], ["Si", 0.8333, 0.0, 0.1657], ["Si", 0.6667, 0.1667, 0.1657], ["Si", 0.8333, 0.5, 0.1657], ["Si", 0.0, 0.8333, 0.1657], ["Si", 0.0, 0.3333, 0.1657], ["C", 1.0, 0.5, 0.1794], ["C", 0.1667, 0.8333, 0.1794], ["C", 0.0, 0.0, 0.1794], ["C", 0.1667, 0.3333, 0.1794], ["C", 0.3333, 0.6667, 0.1794], ["C", 0.3333, 0.1667, 0.1794], ["C", 0.5, 0.5, 0.1794], ["C", 0.6667, 0.8333, 0.1794], ["C", 0.5, 1.0, 0.1794], ["C", 0.6667, 0.3333, 0.1794], ["C", 0.8333, 0.6667, 0.1794], ["C", 0.8333, 0.1667, 0.1794], ["Si", 1.0, 0.5, 0.2209], ["Si", 0.1667, 0.8333, 0.2209], ["Si", 0.0, 0.0, 0.2209], ["Si", 0.1667, 0.3333, 0.2209], ["Si", 0.3333, 0.6667, 0.2209], ["Si", 0.3333, 0.1667, 0.2209], ["Si", 0.5, 0.5, 0.2209], ["Si", 0.6667, 0.8333, 0.2209], ["Si", 0.5, 1.0, 0.2209], ["Si", 0.6667, 0.3333, 0.2209], ["Si", 0.8333, 0.6667, 0.2209], ["Si", 0.8333, 0.1667, 0.2209], ["C", 0.1667, 0.6667, 0.2347], ["C", 0.3333, 0.0, 0.2347], ["C", 0.1667, 0.1667, 0.2347], ["C", 0.3333, 0.5, 0.2347], ["C", 0.5, 0.8333, 0.2347], ["C", 0.5, 0.3333, 0.2347], ["C", 0.6667, 0.6667, 0.2347], ["C", 0.8333, 0.0, 0.2347], ["C", 0.6667, 0.1667, 0.2347], ["C", 0.8333, 0.5, 0.2347], ["C", 0.0, 0.8333, 0.2347], ["C", 0.0, 0.3333, 0.2347], ["H", 0.1667, 0.6667, 0.2582], ["H", 0.3333, 0.0, 0.2582], ["H", 0.1667, 0.1667, 0.2582], ["H", 0.3333, 0.5, 0.2582], ["H", 0.5, 0.8333, 0.2582], ["H", 0.5, 0.3333, 0.2582], ["H", 0.6667, 0.6667, 0.2582], ["H", 0.8333, 0.0, 0.2582], ["H", 0.6667, 0.1667, 0.2582], ["H", 0.8333, 0.5, 0.2582], ["H", 0.0, 0.8333, 0.2582], ["H", 0.0, 0.3333, 0.2582], ["O", 0.4544, 0.9358, 0.7629], ["O", 0.9657, 0.6985, 0.9108], ["O", 0.9381, 0.9319, 0.8605], ["Nb", 0.9944, 0.9384, 0.7573], ["Zr", 0.1609, 0.5237, 0.6661], ["Zr", 0.6709, 0.979, 0.6674], ["O", 0.3817, 0.4326, 0.8268], ["O", 0.6769, 0.9142, 0.7488], ["Nb", 0.9962, 0.3501, 0.7878], ["Nb", 0.8232, 0.0208, 0.9346], ["Zr", 0.3289, 0.4573, 0.7333], ["O", 0.5205, 0.2348, 0.7963], ["O", 0.6677, 0.9901, 0.9134], ["O", 0.8594, 0.3773, 0.8122], ["O", 0.5119, 0.5164, 0.6384], ["O", 0.1561, 0.0122, 0.915], ["O", 0.6704, 0.8604, 0.9631], ["O", 0.9844, 0.4915, 0.6383], ["O", 0.9066, 0.66, 0.8551], ["Zr", 0.0642, 0.0762, 0.8302], ["Zr", 0.5177, 0.1934, 0.9359], ["O", 0.2341, 0.1745, 0.8578], ["O", 0.2412, 0.8465, 0.7987], ["Nb", 0.8295, 0.7467, 0.8781], ["Nb", 0.1752, 0.5383, 0.8935], ["Nb", 0.7969, 0.4008, 0.6702], ["O", 0.6663, 0.8253, 0.637], ["O", 0.3521, 0.6999, 0.9641], ["O", 0.0545, 0.1508, 0.6904], ["O", 0.8356, 0.1561, 0.9643], ["O", 0.5076, 0.6901, 0.9135], ["O", 0.9887, 0.0986, 0.7467], ["Zr", 0.2973, 0.0383, 0.8798], ["Zr", 0.1954, 0.2233, 0.9315], ["Nb", 0.4998, 0.5198, 0.9212], ["O", 0.8065, 0.1412, 0.639], ["O", 0.631, 0.468, 0.8247], ["O", 0.504, 0.9541, 0.6957], ["Zr", 0.3094, 0.8993, 0.6702], ["Nb", 0.4217, 0.2727, 0.8283], ["O", 0.5042, 0.0161, 0.9639], ["O", 0.8556, 0.6747, 0.9634], ["O", 0.4121, 0.2948, 0.9144], ["O", 0.1782, 0.837, 0.636], ["O", 0.5438, 0.552, 0.7122], ["O", 0.6812, 0.5629, 0.9074], ["O", 0.1502, 0.5777, 0.8542], ["O", 0.8533, 0.8586, 0.9172], ["O", 0.0183, 0.2242, 0.8127], ["Zr", 0.3361, 0.7362, 0.7821], ["O", 0.9774, 0.4935, 0.9643], ["O", 0.9952, 0.1549, 0.9154], ["O", 0.4166, 0.6591, 0.7485], ["O", 0.6298, 0.6492, 0.7773], ["O", 0.9567, 0.4, 0.6907], ["O", 0.6597, 0.7022, 0.858], ["Zr", 0.6169, 0.0627, 0.7319], ["O", 0.4546, 0.7359, 0.8135], ["O", 0.9669, 0.9263, 0.7973], ["O", 0.1761, 0.9702, 0.7485], ["O", 0.1543, 0.8427, 0.9644], ["O", 0.8438, 0.7796, 0.7365], ["O", 0.1301, 0.5584, 0.7934], ["O", 0.2722, 0.7207, 0.908], ["Nb", 0.0167, 0.8454, 0.9381], ["O", 0.4771, 0.1889, 0.8569], ["O", 0.3149, 0.6485, 0.637], ["O", 0.1731, 0.3266, 0.9646], ["Zr", 0.9879, 0.2537, 0.7185], ["O", 0.6735, 0.8113, 0.6919], ["O", 0.0077, 0.998, 0.6363], ["O", 0.85, 0.2656, 0.7587], ["O", 0.4944, 0.9805, 0.6392], ["O", 0.2258, 0.0249, 0.6831], ["Zr", 0.4612, 0.8448, 0.9321], ["O", 0.7486, 0.5285, 0.688], ["O", 0.2535, 0.1286, 0.8045], ["O", 0.2106, 0.4213, 0.6978], ["O", 0.9971, 0.9992, 0.9641], ["O", 0.6785, 0.3386, 0.6365], ["O", 0.6627, 0.2609, 0.6952], ["O", 0.6942, 0.3069, 0.9132], ["Zr", 0.5541, 0.6242, 0.8202], ["O", 0.913, 0.6392, 0.7971], ["O", 0.1626, 0.3182, 0.639], ["O", 0.3877, 0.3169, 0.7426], ["Nb", 0.6461, 0.7368, 0.7397], ["O", 0.5021, 0.1623, 0.7393], ["O", 0.9948, 0.4563, 0.9075], ["Zr", 0.5817, 0.3702, 0.7234], ["Nb", 0.1563, 0.1269, 0.6607], ["O", 0.2738, 0.4298, 0.9067], ["O", 0.188, 0.8762, 0.8542], ["Zr", 0.8428, 0.4846, 0.9326], ["O", 0.6696, 0.3508, 0.9656], ["O", 0.5019, 0.5065, 0.9622], ["O", 0.8217, 0.6712, 0.6372], ["O", 0.7869, 0.1051, 0.7032], ["O", 0.3286, 0.1798, 0.6361], ["O", 0.7181, 0.4514, 0.7549], ["O", 0.1315, 0.3802, 0.7538], ["Nb", 0.7545, 0.4608, 0.796], ["Zr", 0.0848, 0.6953, 0.8298], ["O", 0.4208, 0.0104, 0.9105], ["Zr", 0.6666, 0.6533, 0.6651], ["Zr", 0.3569, 0.0554, 0.7741], ["O", 0.21, 0.7036, 0.6873], ["O", 0.3333, 0.1733, 0.9639]]}, "definitions": "The barrier for holes is the channel's valence edge less the insulator's, and that for electrons is the insulator's conduction edge less the channel's. By our own rule, the glass's valence edge passes over one filled level for every 20 anions, which in oxides usually puts it 0.2 to 0.7 eV under the highest, and with nitrogen can put it further. Its conduction edge passes over up to as many empty levels that are spread over fewer than ten atoms.", "run_times": ["r²SCAN and HSE06 on the channel's crystal (8 atoms): 8 s on 16 vCPUs (Intel Xeon).", "melt, quench and vibrations of the glass with PET-MAD, 6 runs (96 atoms): 1,374 to 2,342 s each on 4 vCPUs (AMD EPYC).", "r²SCAN relaxation of the glass in the DFT code, 6 runs (96 atoms): 196 to 757 s each on 16 vCPUs (Intel Xeon).", "levels of the glass in the DFT code, once with HSE06 and twice with dielectric-dependent PBE0, 6 runs (96 atoms): 239 to 352 s each on 16 vCPUs (AMD EPYC, Intel Xeon).", "melt and quench of the insulator on the channel with PET-MAD, 10 runs (276 atoms): 1,049 to 2,522 s each on 16 vCPUs (AMD EPYC, Intel Xeon).", "r²SCAN relaxation of the stack in the DFT code, 10 runs (372 atoms): 208 to 604 s each on 16 vCPUs (Intel Xeon)."]}